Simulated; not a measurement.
{"formula": "PbBiVO5", "space_group": "C2/m", "property": "relaxed structure and formation energy", "method": {"name": "r²SCAN", "program": "dft", "known_error": "On oxides and halides in our tests, it missed measured formation enthalpies by 0.07 eV per atom and volumes by 1% on average. Its competing phases and elements may have used one too. Put on one zero, their energies agreed within 0.13 meV per atom in nine of ten, but about one magnetic run in fifty ended in another state."}, "notes": ["A learned potential took the relaxation's first steps, and DFT finished it. No distortion of lower symmetry was looked for, except any that an order of spins or orbitals brings, so the crystal may be unstable against one.", "The values with spin–orbit coupling rest on a further run, with no atom moved. All the others leave it out. In our tests on four compounds of Pb, formation energies lay 0.12 eV per atom below measured enthalpies on average without the coupling, and 0.03 below with it.", "The hull is built from a list of measured and predicted phases of these elements, in the same method. Most of those were relaxed by a learned potential and then loosely by DFT, which in a few left the potential's cell as it was.", "In our tests the cohesive energies of 22 transition metals missed by 0.4 eV per atom on average, and a compound carries its elements' errors in proportion.", "Without spin–orbit coupling, which lowers free atoms of Tl, Pb, Bi and Po, the cohesive energy is too high.", "A label such as O1 counts that element's sites, in the structure's order.", "The formation energy is relative to fcc Pb, rhombohedral Bi, bcc V and O₂ molecules.", "A real form can lie above another if it is made at high pressure or temperature. DFT can also misrank two forms, as r²SCAN puts rutile above anatase, and hcp Co above bcc.", "With spin–orbit coupling a gap in r²SCAN is usually too narrow, so it needn't be nearer the real one than the gap without."], "values": {"formation_energy_eV_per_atom": -1.938, "energy_above_hull_meV_per_atom": 9, "cohesive_energy_eV_per_atom": 4.93, "band_gap_eV": 2.82, "gap_is_direct": false, "least_direct_gap_eV": 3.06, "density_g_per_cm3": 7.46, "volume_Å3_per_atom": 15.23, "magnetic_order": "none", "formation_energy_with_spin_orbit_eV_per_atom": -1.836, "band_gap_with_spin_orbit_eV": 2.66, "least_direct_gap_with_spin_orbit_eV": 2.95, "dimensions_of_bonding": 3, "is_polar": false, "nearest_neighbours_Å": {"V–O": 1.7, "Bi–O": 2.18, "Pb–O": 2.44}, "neighbours": {"Pb": "9 O (3 at 2.44 to 2.45 and 6 at 2.76 to 3.00 Å)", "Bi": "7 O (5 at 2.18 to 2.40 and 2 at 3.01 Å)", "V": "4 O (1 at 1.70, 1 at 1.71 and 2 at 1.72 Å) [VO₄ tetrahedron]", "O1": "2 Bi at 2.18 Å (106° apart) and 2 Pb at 2.44 Å", "O2": "1 V at 1.70 Å, 1 Pb at 2.45 Å (V–O–Pb 129°) and 2 Bi at 3.01 Å", "O3 and O4": "1 V at 1.71 to 1.72 Å, 1 Bi at 2.38 to 2.40 Å (V–O–Bi 139 to 174°) and 2 Pb at 2.76 to 3.00 Å"}, "shortest_distances_of_other_pairs_Å": {"Pb–V": 3.35, "Bi–Bi": 3.49, "Pb–Bi": 3.72, "Bi–V": 3.86, "Pb–Pb": 3.9}, "lowest_mixture_of_other_formulas": [{"formula": "PbBi6V4O20", "space_group": "P-1", "share_of_atoms": 0.538, "formation_energy_eV_per_atom": -1.958, "structure_is_from": "the Materials Project"}, {"formula": "Pb4V2O9", "space_group": "Pnma", "share_of_atoms": 0.404, "formation_energy_eV_per_atom": -1.981}, {"formula": "Bi24V2O41", "space_group": "P222", "share_of_atoms": 0.058, "formation_energy_eV_per_atom": -1.446, "structure_is_from": "the Materials Project"}], "energy_above_that_mixture_meV_per_atom": 0}, "structure": {"cell": {"a": 13.316, "b": 5.561, "c": 7.119, "beta": 112.45}, "sites": [["Pb", "4i", 0.1586, 0, 0.1203], ["Bi", "4i", 0.4877, 0, 0.7473], ["V", "4i", 0.1638, 0, 0.6534], ["O", "4g", 0, 0.2645, 0], ["O", "4i", 0.092, 0, 0.3977], ["O", "4i", 0.3003, 0, 0.7069], ["O", "8j", 0.1367, 0.2484, 0.7708]], "relaxed_in": "r²SCAN", "before_relaxation": {"source": "a calculated one from the Materials Project", "space_group": "C2/m", "cell": {"a": 13.424, "b": 5.656, "c": 7.284, "beta": 111.46}, "sites": [["Pb", "4i", 0.1577, 0, 0.1125], ["Bi", "4i", 0.4871, 0, 0.7497], ["V", "4i", 0.1657, 0, 0.648], ["O", "4g", 0, 0.2631, 0], ["O", "4i", 0.1002, 0, 0.3932], ["O", "4i", 0.3044, 0, 0.7141], ["O", "8j", 0.1344, 0.2494, 0.7594]]}}, "notes_on_the_results": {"notes": ["Through its 9 O, Pb shares faces with 2 Bi, edges with 3 Pb, 3 Bi and 3 V, and corners with 2 Pb and 1 V. Through its 7 O, Bi shares faces with 2 Pb, edges with 3 Pb and 1 Bi, and corners with 2 Bi and 5 V. Through its 4 O, V shares edges with 3 Pb, and corners with 1 Pb and 5 Bi.", "The crystal lies 9 meV per atom above another structure of this formula, one from the Materials Project in space group P-1. That structure has a formation energy of −1.946 eV per atom and 15.9 Å³ per atom, and is listed with 16 atoms in its primitive cell. On its own mesh of k-points, that structure's gap is 3.2 eV in r²SCAN. The Materials Project or the COD lists a sample in that space group.", "The relaxed crystal is itself among the listed phases, one from the Materials Project, and the Materials Project or the COD lists a sample in its space group.", "No moments survive from a start with parallel spins.", "The band gap is indirect, from the zone-boundary point k = (1, 0, −0.5) to Γ. The least direct gap lies at the zone-boundary point k = (1, 0, −0.5). Here k is in the reciprocal axes of the conventional cell.", "Without spin–orbit coupling, a wide gap in r²SCAN of an oxide of Bi is typically within about 10% of the measured edge of absorption."]}, "run_times": {"relaxation_and_ground_state": ["r²SCAN single point, 2 runs (16 atoms): 8 s (30 k-points) and 19 s (48 k-points, spin-polarised) on 4 vCPUs (AMD EPYC).", "r²SCAN single point (16 atoms, 200 k-points): 9 s on 16 vCPUs (AMD EPYC).", "r²SCAN relaxation (16 atoms, 48 k-points, 7 steps): 10 s on 16 vCPUs (AMD EPYC).", "r²SCAN single point with band energies (16 atoms, 48 k-points, bands at 93 k-points): 11 s on 16 vCPUs (AMD EPYC).", "r²SCAN single point with band energies, 2 runs (16 atoms, 48 k-points): 13 s (bands at 15 k-points) and 21 s (bands at 20 k-points) on 4 vCPUs (AMD EPYC).", "r²SCAN+SOC single point with band energies, 2 runs (16 atoms, 30 k-points): 11 s (bands at 12 k-points) and 16 s (with a search for the band edges over many further k-points) on 16 vCPUs (AMD EPYC).", "Together these used 19 vCPU-minutes."]}}